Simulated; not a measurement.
{"formula": "NaYTiO4", "space_group": "Pbcm", "property": "point defect", "of": {"defect": "O vacancy", "site": ["O", "4d", 0.4355, 0.4305, 0.25]}, "method": {"name": "r²SCAN supercell at one k-point, searched from several starting structures in PBEsol, corrected for its size, and set against HSE06's band edges", "program": "VASP 6.6.1, with our DFT code for the band edges and the permittivity, and pydefect 0.10.1 for the correction", "known_error": "Seven anion vacancies' levels were 0.6 eV from measured ones on average; formation energies were 0.5 eV off for Schottky and Frenkel pairs, nearly all in halides, and a like calculation of neutral oxygen vacancies was 0.8 eV off."}, "notes": ["The remaining notes are on the crystal's structure and ground state.", "The gap in r²SCAN is typically 20 to 30% too narrow, by our tests."], "caution": "Some of these results are doubtful; see the notes after them.", "values": {"stable_charges": null, "transition_levels": null, "formation_energy_with_fermi_level_at_valence_band_top_eV": null, "formation_energy_with_fermi_level_in_mid_gap_eV": null}, "structure": {"cell": {"a": 12.363, "b": 5.375, "c": 5.243}, "sites": [["Na", "4d", 0.0865, 0.0033, 0.25], ["Y", "4d", 0.3937, 0.0248, 0.25], ["Ti", "4d", 0.2366, 0.5089, 0.25], ["O", "4c", 0.2566, 0.25, 0], ["O", "4c", 0.7113, 0.25, 0], ["O", "4d", 0.0969, 0.5482, 0.25], ["O", "4d", 0.4355, 0.4305, 0.25]], "relaxed_in": "r²SCAN", "starting_structure": "a calculated one from the Materials Project"}, "ground_state": {"method": "r²SCAN", "program": "our DFT code", "energy_above_hull_meV_per_atom": 21, "magnetic_order": "none"}, "notes_on_the_results": {"notes": ["By its imaginary polar vibration the perfect crystal would distort at 0 K, and these numbers are for the undistorted form.", "Charges from +2 to 0 were calculated, in a supercell of 112 atoms whose images lie 10.7 Å apart. There, at one mean-value k-point, away from Γ, VASP relaxed seven defect structures with PBEsol, and then, with r²SCAN, the best at each charge that the defect held. A relaxation stops, often at its first step in the second functional, once it is predicted to gain under 4 meV more in the first or 8 meV in the second, and that gain is counted. One that runs out of steps may have up to 50 meV left. The size correction (after Kumagai and Oba) uses a static permittivity taken as 10 to over 200 by axis. In our DFT code's perturbation theory with r²SCAN a polar vibration is imaginary, at 60i cm⁻¹, so the crystal has no static permittivity of its own, and that vibration is taken as real and very soft. Of three sites it is on the one that is lowest at a charge of +2, by 0.21 and 0.61 eV in PBEsol. Its other charges were started only there, and on another site its levels may differ. Of the four sites that O has, only three were calculated.", "The band edges are HSE06's, by our DFT code, 4.2 eV apart. Aligned by the mean electrostatic potential, HSE06's valence-band top lies 0.67 eV below r²SCAN's, and its conduction-band bottom 0.53 eV above r²SCAN's, whose gap is 2.95 eV with the supercell's settings. Unless it is said below, a deep level stays put while those edges move, so its depth changes by that edge's shift.", "The defect's levels aren't settled, since the perfect crystal itself gains by the distortion that the defect sets off.", "What follows is what came out all the same, and none of it is settled. Started from the distortion around one of the defect's states, the perfect supercell falls by 0.53 eV in PBEsol, and each state's energy may hold a gain of that kind. As the Fermi level rises through the gap, the defect's charge goes from +2 to +1, then 0. (+2/+1) isn't settled: at a charge of +1, not every starting structure settled in the search for a distortion that traps its electron. (+1/0) isn't settled: at a charge of +1, not every starting structure settled in the search for a distortion that traps its electron. It isn't known whether the defect can turn negative.", "At a charge of +2, its 2 nearest Y (at first 2.17 to 2.24 Å away) move about 0.2 Å outwards, and its nearest Ti (at first 2.49 Å away) moves about 0.05 Å inwards.", "Formation energy, not settled: −2.21 eV with the Fermi level in mid-gap (−6.36 eV at the valence-band top and 1.91 eV or less at the conduction-band bottom), under the conditions of growth that favour the defect most, with a chemical potential, counted from the element at 0 K, of −4.90 eV for O, in equilibrium with solid Na₂TiO₃ from Alexandria, solid Y₂TiO₅ from the Materials Project, solid Y₂O₃ from the Materials Project and solid Na₆Ti₇O₁₄ (structure by analogy). Under the conditions that favour it least, it costs 3.80 eV more. Where the energy is below zero, the defect would form until it had moved the Fermi level. These energies put the crystal 21 meV per atom above its competing phases of other formulas, which is within the functional's error, so it is taken as level with them, which narrows the chemical potentials' range or fixes them.", "These further numbers aren't settled. At a charge of +1 the search for a trapped electron found one that is bound by 0.24 eV, but without the electron that structure relaxes in PBEsol to 0.30 eV below the counted one at +2. The distortion that traps the electron costs 0.68 eV, so that its light would peak at 3.23 eV. With a calculated band mass of 0.91 free-electron masses, a hydrogen-like model would bind the electron at a charge of +1 by roughly 0.031 eV."]}, "run_times": {"this_property": ["Our DFT code, r²SCAN single point (28 atoms, 36 k-points): 16 s on 4 vCPUs (AMD EPYC).", "Our DFT code, HSE06 single point (28 atoms, 36 k-points): 2.6 min on 16 vCPUs (AMD EPYC).", "Our DFT code, r²SCAN single point with band energies (28 atoms, 64 k-points, bands at 4 k-points): 19 s on 4 vCPUs (AMD EPYC).", "Our DFT code, r²SCAN DFPT Γ-point phonons, permittivity and Born charges with their ground state (28 atoms, 48 k-points, further k-points of its own for the field's response): 86 s on 16 vCPUs (AMD EPYC).", "pydefect, finite-size charge corrections, 9 runs: 3 to 13 s each on 4 vCPUs, summing to 51 s.", "Its runs, timed or not, include those on the perfect crystal, and any on an element, but not those behind its hull of competing phases."]}}